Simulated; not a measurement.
{"formula": "AlSb", "space_group": "P6_3mc", "property": "vacancy", "of": {"defect": "Sb vacancy", "charge": 0}, "method": {"name": "r²SCAN+rVV10 supercell, relaxed in a fixed cell", "program": "dft", "known_error": "In 25 pure metals the vacancy's energy was 0.3 eV from the measured one on average and up to 1.1 eV off, and five vacancies other than O's in compounds with a gap were 0.2 to 1.1 eV too low; no alloy or metallic compound was checked, and of magnetic compounds only two oxides, whose O vacancies were 0.3 and 0.9 eV too high."}, "notes": ["It is in a supercell of 72 atoms that repeats every 13.0 Å.", "In the compound the chemical potential of Sb is at most its element's, and wherever it is lower, the vacancy costs less by as much.", "Only the neutral defect was calculated, though in a crystal with a gap a charged one may cost less.", "The values leave out spin–orbit coupling.", "The remaining notes are on the crystal's structure and ground state.", "The gap in r²SCAN+rVV10 is typically 20 to 30% too narrow, by our tests.", "With spin–orbit coupling a gap in r²SCAN+rVV10 is usually too narrow, so it needn't be nearer the real one than the gap without."], "structure": {"cell": {"a": 4.339, "c": 7.156}, "sites": [["Al", "2b", "1/3", "2/3", 0], ["Sb", "2b", "1/3", "2/3", 0.3736]], "relaxed_in": "r²SCAN+rVV10", "starting_structure": "a calculated one from the Materials Project"}, "values": {"formation_energy_with_its_atom_put_in_its_element_eV": 3.95, "the_same_with_no_atom_moved_eV": 4.3, "element_as": "rhombohedral Sb (space group R-3m)", "change_of_net_moment_muB": null}, "ground_state": {"method": "r²SCAN+rVV10", "program": "dft", "energy_above_hull_meV_per_atom": 7, "magnetic_order": "none"}, "notes_on_the_results": {"notes": ["Relaxing moves the nearest atoms: 4 Al by 0.25 to 0.69 Å inwards. The distances that shorten by 0.4 Å or more, to under 3.6 Å, are 3 Al–Al from 4.37 to 3.55 Å.", "It has a moment of 0.50 μB. This cell's electrons don't divide between the spins in whole numbers, as a lone defect's would, so its moment is unsure. The crystal's gap in r²SCAN+rVV10 is 1.39 eV, and the vacancy leaves 1.0 electrons in it, about 0.4 eV above the valence band (from 0.2 to 0.8 eV in this cell), and 1.0 empty states in it, about 0.5 eV above the valence band (from 0.2 to 0.8 eV in this cell), and 4.0 empty states in it, about 1.0 eV above the valence band (from 0.9 to 1.3 eV in this cell).", "A learned potential (PET-OMat) gave DFT its first guess, and found no other low minimum by pushing the atoms around this vacancy. From the undistorted crystal, DFT reached the same energy.", "The remaining notes are on the crystal's structure and ground state.", "The crystal lies 7 meV per atom above another structure of this formula, a measured one (COD 9008832) in space group F-43m."]}, "run_times": {"this_property": ["The learned potential PET-OMat, relaxations of a supercell with a vacancy (71 atoms, 1 defect position): 35 s on 16 vCPUs (AMD EPYC).", "r²SCAN+rVV10 relaxation in a fixed cell, 5 runs (2×2×2 k-mesh): from 32 s (72 atoms, 5 steps) to 53 s (71 atoms, 8 steps) on 16 vCPUs (AMD EPYC), summing to 3.5 min.", "r²SCAN+rVV10 single point, 6 runs (71 atoms, 2×2×2 k-mesh, spin-polarised): 37 to 40 s each on 16 vCPUs (AMD EPYC), summing to 3.8 min.", "r²SCAN+rVV10 single point (4 atoms, 144 k-points): 10 s on 4 vCPUs (Intel Xeon).", "Together these used 2.1 vCPU-hours.", "Its runs, timed or not, include those on the perfect crystal, but not any shared ones behind its element's energy."]}}